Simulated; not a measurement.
{"property": "adsorption energy", "adsorbate": "AlHMe2", "adsorbate_name": "hydridodimethylaluminium", "adsorbate_formula": "C2H7Al", "surface": "Ru(0001), with a full layer of H in fcc hollows", "series": ["Adsorption of compounds of Al on Ru(0001), with a full layer of H in fcc hollows, changing the ligands", "Adsorption of AlHMe2 on Ru(0001), changing how the surface is ended"], "definition": "The energy of the slab with one adsorbate, less those of the relaxed clean slab and the free adsorbate, so that a negative one means binding. It has no zero-point, thermal or spin–orbit term.", "method": "Plane-wave PAW DFT, with a dipole correction and Gaussian smearing of 0.2 eV, extrapolated to none. r²SCAN+rVV10 relaxed the slabs at a cutoff of 570 eV with a shifted 2×2 mesh, and their energies are single points with a shifted 3×3 mesh. rev-vdW-DF2 and vdW-DF2 each relaxed the lowest structure and its references again, with no search of its own (so a looser form may be lower in it) and with the slab scaled to its own lattice, at 510 eV (570 for vdW-DF2). The free adsorbate is in a box, at Γ with 0.01 eV of smearing, relaxed from a conformer that the learned potential OrbMol chose. The DFT code's cutoffs are the middle of a smooth edge, and its single points have its search for lower electronic states. The slab's runs have no spin.", "slab": "The slab was cut from the bulk crystal, with 4 atomic layers. The lowest 2 are held at the bulk's places. Its cell has 64 Ru and 16 H, and one adsorbate on one side, which is 0.99 per nm².", "search": "The learned potential PET-MAD with D3 and another learned potential proposed poses from 240 starts and 48 further moves. DFT took a few steps in 12 trials, and went on to relax 5. The search was for the whole molecule, and didn't look for its reactions, whose products may lie much lower. Starts were put in contact, so a barrier may lie between the gas and a structure here.", "known_errors": "This sort of face wasn't checked against measurements. On others r²SCAN+rVV10 mostly bound small adsorbates too strongly, with mean errors of 23% for atoms, radicals and CO on bare metals, 31% for other molecules there and 41% on bare conducting compounds. Against the RPA on its own structures, on Cu, Ru, Mo and TiN, r²SCAN+rVV10 bound molecules more strongly by 0.42 eV on average (44%, in 38 cases), and atoms and radicals by 0.45 eV (12%, in 17). rev-vdW-DF2 did so by 21% and 13%. In 70 random cases, two searches that were at least as thorough as this one differed by over 0.05 eV in five (by up to 1.2 eV, or about 50%), and in a sixth only one of them found a minimum with the molecule whole. So a lower structure is missed in a few per cent or more. In 25 cases, 1.3 to 2 times the area moved the energy by 0.02 eV on average (1%), and 0.19 at most. On ten metallic faces two more held layers moved CO's and O's energies by 0.06 eV on average (2%), and by 0.13 at most.", "notes": ["The energies count from a single molecule, but its vapour can be largely dimers or larger clusters, from which it would bind less strongly."], "adsorption_energy_eV": {"r²SCAN+rVV10": -1.26, "rev-vdW-DF2": -1.08, "vdW-DF2": -0.75}, "agreement": "The 3 functionals agree on the sign. They span 0.51 eV, or 40% of r²SCAN+rVV10's value.", "in_r²SCAN+rVV10": {"geometry": {"about": "A bond here is a distance within 0.4 Å of the sum of two covalent radii, or 0.3 Å with H.", "binding": "1 of its H is bonded to 1 Ru of the surface; its Al is bonded to 2 Ru of the surface. Within the slab 1 Ru–H bond opened.", "bonds_to_the_surface": {"adsorbate H (which had bonds to 1 Al) to surface Ru (which had 3 H among its neighbours)": {"ang": [1.67], "bond_index_ICOBI": [0.41]}, "adsorbate Al (which had bonds to 2 C and 1 H) to surface Ru (which had 3 H among its neighbours)": {"ang": [2.7, 2.9], "bond_index_ICOBI": [0.29, 0.15]}}, "height_of_its_lowest_Al_over_the_outermost_Ru_ang": 2.54, "its_most_changed_bonds_free_and_adsorbed_ang": {"Al–H": [[1.591, 1.811]], "Al–C": [[1.948, 1.969], [1.948, 1.964]]}, "angles_free_and_adsorbed_deg": {"at its bonded Al": [[118.6, 119.0, 122.4], [103.1, 110.8, 115.3]]}, "largest_move_in_the_slab_but_for_H_ang": {"Ru": 0.13}, "shortest_distance_to_its_periodic_images_ang": 6.03}, "parts_of_the_energy_eV": {"straining_the_slab": 0.59, "straining_the_adsorbate": 0.99, "between_its_periodic_images_without_the_slab": -0.01, "joining_the_two_in_those_shapes": -2.83}, "rVV10's_term_within_the_whole_eV": -0.4, "bader_charges_e": {"net_on_the_adsorbate's_atoms": 0.4, "at_its_closest_bonds_before_and_after": {"adsorbate H (which had bonds to 1 Al)": [-0.77, -0.43], "adsorbate Al (which had bonds to 2 C and 1 H)": [2.32, 2.31], "surface Ru (which had 3 H among its neighbours)": [0.21, 0.2]}}, "dipole_of_the_free_adsorbate_debye": 0.69, "work_function_clean_and_covered_eV": [5.08, 5.0], "d_band_centre_of_the_clean_site_from_the_fermi_level_eV": {"Ru": -1.82}, "other_relaxed_structures": [{"binding": "1 of its H is bonded to 1 Ru of the surface; its Al is bonded to 2 Ru of the surface.", "closest_bonds": ["adsorbate H (which had bonds to 1 Al) to surface Ru (which had 3 H among its neighbours), 1.66 Å", "adsorbate Al (which had bonds to 2 C and 1 H) to surface Ru (which had 3 H among its neighbours), 2.76 Å"], "energy_from_the_same_zero_eV": -1.26}, {"binding": "1 of its H is bonded to 1 Ru of the surface; its Al is bonded to 1 H and 2 Ru of the surface. Within the slab 2 Ru–H bonds opened.", "closest_bonds": ["adsorbate H (which had bonds to 1 Al) to surface Ru (which had 3 H among its neighbours), 1.65 Å", "adsorbate Al (which had bonds to 2 C and 1 H) to surface Ru (which had 3 H among its neighbours), 2.82 Å"], "energy_from_the_same_zero_eV": -1.23}, {"binding": "It is split into C2H6Al (bonded to the surface's H and Ru) and H (bonded to the surface's Ru). Within the adsorbate 1 Al–H bond opened. Within the slab 2 Ru–H bonds opened.", "energy_from_the_same_zero_eV": -1.26}], "structure": {"about": "In Å, from the slab's nearest atom, with z along the outward normal.", "cell_ang": [[10.788, 0.0, 0.0], [-5.394, 9.343, 0.0], [0.0, 0.0, 28.0]], "adsorbate": ["Al -1.02 1.24 2.41", "H 0.17 0.10 1.66", "C 0.11 2.38 3.55", "H 0.10 2.02 4.58", "H -0.26 3.41 3.55", "H 1.15 2.42 3.21", "C -2.43 0.25 3.36", "H -3.33 0.86 3.45", "H -2.73 -0.70 2.92", "H -2.07 0.05 4.37"], "nearest_atoms_of_the_slab": ["Ru 0.00 0.00 0.00", "H 1.38 -0.85 0.86", "H -1.36 -0.87 0.83", "H -0.05 2.35 1.04", "H -2.66 1.65 0.95", "H -4.08 -0.81 0.90", "Ru -1.35 2.30 -0.04", "H 1.40 3.89 0.88", "H 2.68 1.53 0.92", "H -1.44 3.87 0.88", "Ru 1.36 2.32 -0.13", "Ru 2.71 -0.02 -0.14", "Ru -2.73 -0.03 -0.14", "H -2.71 -3.13 0.92", "Ru 1.36 -2.38 -0.14", "H 0.00 -3.12 0.91", "H -5.39 1.55 0.91", "Ru -1.36 -2.39 -0.14", "Ru -4.05 -2.36 -0.13", "H 0.00 6.21 0.91"]}}, "as_the_other_functionals_relaxed_it": {"rev-vdW-DF2": {"lattice_longer_by_percent": 0.5, "bond_from_its_H_to_Ru_ang": 1.69}, "vdW-DF2": {"lattice_longer_by_percent": 3.6, "binding": "1 of its H is bonded to 1 Ru of the surface; its Al is bonded to 1 H of the surface. Within the slab 2 Ru–H bonds opened.", "bond_from_its_H_to_Ru_ang": 1.72}}, "orbital_levels_from_the_vacuum_eV": {"about": "An empty level within 1.2 eV of the vacuum is left out.", "r²SCAN+rVV10": {"free_adsorbate": {"highest_filled": -6.74, "lowest_empty": -1.21}}}, "runs_below": "They are those on the slab with its adsorbate, and any that ran out of memory. The references' had like inputs, and are left out with their warnings. The first steps were stopped after six on purpose, which the DFT code can call a failure.", "run_times": ["relaxations with a learned potential, and not DFT (90 atoms): 32 s on one shared H100.", "search for poses with the learned potential PET-MAD-S 1.6.0 and D3 (90 atoms): 1,013 s on 16 vCPUs (AMD EPYC).", "r²SCAN+rVV10 first steps from several poses in the DFT code, 4 runs (90 atoms): 484 to 1,119 s each on 8 vCPUs (AMD EPYC).", "r²SCAN+rVV10 relaxation, 5 runs (90 atoms): 104 to 676 s each on 8 vCPUs (AMD EPYC).", "r²SCAN+rVV10 single point, 5 runs (90 atoms): 446 to 1,202 s each on 8 vCPUs (AMD EPYC).", "rev-vdW-DF2 relaxation (90 atoms): 441 s on 8 vCPUs (AMD EPYC).", "rev-vdW-DF2 single point (90 atoms): 139 s on 8 vCPUs (AMD EPYC).", "vdW-DF2 relaxation (90 atoms): 927 s on 8 vCPUs (AMD EPYC).", "vdW-DF2 single point (90 atoms): 182 s on 8 vCPUs (AMD EPYC)."]}